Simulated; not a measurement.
{"formula": "GaSn", "space_group": "Cmcm", "property": "Mössbauer parameters", "of": {"nucleus": "119Sn"}, "method": {"name": "r²SCAN", "program": "dft", "known_error": "In our tests its isomer shifts missed 27 measured ones by 0.12 mm/s on average, and its splittings were typically a quarter off, and too large for tin(II)."}, "notes": ["The parameters are for atoms at rest. Velocities are for the γ ray of 23.87 keV. The splitting has the sign of eQVzz, for the excited level's tabulated quadrupole moment Q of −132 mb (Stone, IAEA, INDC(NDS)-0833, 2021).", "The isomer shift is against CaSnO₃ or SnO₂, from the density at the nucleus by a straight line that is fitted to the measured shifts of 27 sites. How well it ranks similar crystals hasn't been tested.", "Spin–orbit coupling is left out, which can move the gradients at and beside Sn. In our tests it moved some heavy elements' by next to nothing, and Bi's in Bi₂Se₃ by over half.", "The remaining notes are on the crystal's structure and ground state.", "r²SCAN puts grey tin, the reference for Sn, about 0.1 eV per atom too far below white tin, the metal (against the real difference in Mehl et al., arXiv:2010.07168). So a metal's formation energy can be about 0.1 eV too high for each Sn atom, as our fit to measured intermetallics also finds, with a wide scatter. That changes its energy above the hull only where elemental Sn is a competing phase."], "structure": {"cell": {"a": 3.013, "b": 17.901, "c": 3.442}, "sites": [["Ga", "4c", 0, 0.2063, 0.25], ["Sn", "4c", 0, 0.9261, 0.25]], "relaxed_in": "r²SCAN", "starting_structure": "a calculated one from the Alexandria database"}, "values": {"sites": {"Sn": {"isomer_shift_mm_per_s": 2.51, "quadrupole_splitting_mm_per_s": -0.76, "Vzz_1e21_V_per_m2": 8.94, "asymmetry": 0.44, "Vzz_axis": "along c"}}}, "ground_state": {"method": "r²SCAN", "program": "dft", "energy_above_hull_meV_per_atom": 142, "magnetic_order": "none"}, "notes_on_the_results": {"notes": ["By Löwdin's projections, Sn's valence shell holds 1.50 s and 2.39 p electrons, of which the p orbital along the axis of Vzz holds 0.74 electrons, and the two across it 0.83 each on average. These counts move charge from anions to cations, so they compare only between sites with like neighbours, and to about 0.03 electron. In our tests an imbalance of under 0.2 electron followed the gradient poorly. In a few test crystals an s electron was worth about +3.6 mm/s of shift, and a p electron −0.4.", "The remaining notes are on the crystal's structure and ground state.", "The crystal's relaxation began in space group P2_1/m with 4 atoms in the primitive cell, and ended within 0.03 Å of the higher symmetry of space group Cmcm."]}, "run_times": {"this_property": ["r²SCAN single point with electric field gradients, 2 runs (4 atoms): 21 s (4,410 k-points) and 49 s (11,400 k-points) on 16 vCPUs (Intel Xeon).", "r²SCAN single point (4 atoms, 2,376 k-points): 23 s on 16 vCPUs (Intel Xeon).", "Together these used 25 vCPU-minutes."]}}